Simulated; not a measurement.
{"formula": "Cs4Ce3USe8", "space_group": "R-3m", "property": "orbital make-up of the electronic states", "method": {"name": "r²SCAN+rVV10, with Löwdin's projections of the states", "program": "our DFT code", "known_error": "In our tests on 61 crystals, our DFT code and VASP agreed within 0.05 eV on a centre and 1 point on a share nine times in ten, but another choice of orbitals often changes a share by 10 to 60% of itself, and typically moves a centre by 0.1 eV, or by 0.3 for an early metal's d and 0.7 for a metal's p."}, "notes": ["Our DFT code projects the states on free atoms' orbitals, made orthogonal by Löwdin's method, and our own script averages over energy, so counts and shares are approximate.", "A shell's centre is the mean energy of the middle 80% of its filled states, over all its element's atoms, and its marks are the means around their 10% and 90% points. Its count includes its share of the bonds, so a formally empty shell has one too.", "Energies are from the valence-band top, and states are counted down to −12 eV, or −17 for Cs 5p, Ce 5d, U 6d and Se 4p. A shell may have gaps between its marks, so its centre is a mean and needn't be a level. Weight in a distant band can pull a mark far out, and the centre too.", "In reality the 5f states of U are much changed by spin–orbit coupling and by correlation, which are left out, so their figures are only a rough guide.", "The shares of the highest filled and the lowest empty state are means over any states that are degenerate with them. Those within 0.3 eV can differ, since a flatter band nearby can outweigh that state.", "The rest of the states lies in shells that aren't named, such as most elements' outer s, or in no orbital, as between the atoms. Most metals' empty p shells aren't projected on, so their neighbours' counts and shares take in part of that weight.", "The empty d shell of Cs isn't projected on, so the other atoms' shares take in part of that weight.", "The d shells of Ce and U are wide enough to take in part of the neighbours' states, so their weight in the filled states can be too high.", "These states are calculated without spin–orbit coupling, which would split Ce 4f, Cs 5p and Se 4p.", "The remaining notes are on the crystal's structure and ground state.", "r²SCAN leaves the 4f electron of trivalent Ce at the Fermi level, which can make an insulator a metal. A partly filled 4f shell has several states in r²SCAN, and a calculation can end in one that is up to 0.1 eV per atom above the lowest.", "A partly filled 5f shell has several states in r²SCAN, and a calculation can end in one that is up to 0.1 eV per atom above the lowest, with another gap and another ranking of the magnetic orders.", "The ground state's moments on uranium are the spins alone, without the orbital moments that spin–orbit coupling brings. The real moments on uranium, and their order, may be quite different, or they may vanish.", "r²SCAN puts the filled 5f levels of uranium too high and the empty ones too low, so the real gap may be much wider than r²SCAN's.", "r²SCAN+rVV10 can choose the wrong magnetic order, or give one to a crystal that really has none."], "caution": "The crystal's structure or ground state is in some doubt; see the notes after the results.", "structure": {"cell": {"a": 8.792, "c": 24.951}, "sites": [["Cs", "3a", 0, 0, 0], ["Cs", "9e", 0.5, 0, 0], ["Ce", "9d", 0.5, 0, 0.5], ["U", "3b", 0, 0, 0.5], ["Se", "6c", 0, 0, 0.2306], ["Se", "18h", 0.1655, 0.8345, 0.5637]], "relaxed_in": "r²SCAN+rVV10", "starting_structure": "a calculated one from the Alexandria database"}, "values": {"filled_shells": {"Cs 5p": {"electrons_per_atom": 6.0, "centre_eV": -9.93, "lower_mark_eV": -10.3, "upper_mark_eV": -9.7}, "Ce 5d": {"electrons_per_atom": 1.7, "centre_eV": null, "lower_mark_eV": null, "upper_mark_eV": -2.8}, "Ce 4f": {"electrons_per_atom": 1.2, "centre_eV": -0.69, "lower_mark_eV": -2.5, "upper_mark_eV": -0.5}, "U 6d": {"electrons_per_atom": 1.9, "centre_eV": null, "lower_mark_eV": null, "upper_mark_eV": -2.9}, "U 5f": {"electrons_per_atom": 3.2, "centre_eV": -0.13, "lower_mark_eV": -1.8, "upper_mark_eV": 0.0}, "Se 4p": {"electrons_per_atom": 4.8, "centre_eV": -3.11, "lower_mark_eV": -4.0, "upper_mark_eV": -2.4}}, "shares_within_0.3_eV_of_the_valence_band_top_percent": {"U 5f": 93, "Se 4p": 2, "Ce 5d": 2, "Ce 4f": 2, "the rest": 1}, "shares_within_0.3_eV_of_the_conduction_band_bottom_percent": {"Ce 4f": 83, "Ce 5d": 8, "U 6d": 3, "Se 4p": 1, "U 5f": 1, "the rest": 4}, "shares_of_the_highest_filled_state_percent": {"U 5f": 88, "Ce 4f": 8, "Se 4p": 4}, "shares_of_the_lowest_empty_state_percent": {"Ce 5d": 44, "U 6d": 24, "Se 4p": 5, "the rest": 26}, "other_spins_edge_below_the_valence_band_top_eV": 2.09, "other_spins_edge_above_the_conduction_band_bottom_eV": 0.21, "top_and_bottom_have_opposite_spins": false}, "ground_state": {"method": "r²SCAN+rVV10", "program": "our DFT code", "energy_above_hull_meV_per_atom": 0, "magnetic_order": "ferromagnetic", "kind_of_order_is_decided_in_this_method": false}, "notes_on_the_results": {"notes": ["Part of Ce 5d lies far down, among the s bands, which pull its lower mark down to −11.9 eV, and can pull its centre too, which comes out at −4.12 eV, so neither is given as a value.", "Part of U 6d lies far down, among the s bands, which pull its lower mark down to −13.2 eV, and can pull its centre too, which comes out at −4.60 eV, so neither is given as a value.", "The highest energy at which Cs 5p holds most of the states is −9.66 eV, and the next band begins 4.95 eV above that.", "The remaining notes are on the crystal's structure and ground state.", "The magnetic order is undecided, since the lowest states are too close to rank with confidence.", "The gap depends on the order: in r²SCAN+rVV10 and on the same k-points, another state, with opposed spins and no net moment, has a gap that is 0.09 eV wider."]}, "run_times": {"this_property": ["Our DFT code, r²SCAN+rVV10 single point with density of states (16 atoms, 4×4×4 k-mesh, 8×8×8 k-mesh for the density of states, spin-polarised): 7.7 min on 16 vCPUs (Intel Xeon)."]}}